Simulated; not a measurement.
{"formula": "CoFe5(PO4)6", "space_group": "R3", "property": "electric field gradients and quadrupole couplings", "method": {"name": "r²SCAN+U (U = 2.3 eV on Co and 2.5 eV on Fe)", "program": "dft", "known_error": "In our tests on 74 crystals, none a known magnet or with a U, 83 quadrupole couplings lay typically 10% from the measured ones, but small ones can be far off, and in four salts with nearly degenerate d orbitals Fe's Mössbauer splittings were mostly 1.6 to 3 times too large."}, "notes": ["The gradients are for atoms at rest. Vzz is the tensor's principal value of largest size. A coupling is the size of eQVzz/h, for the isotope's tabulated quadrupole moment Q (Stone, IAEA, INDC(NDS)-0833, 2021). A site's number counts its element's sites in the structure's order.", "The gradients are those of the magnetic state, whose order, uneven filling of the orbitals or slight distortion can give a site a gradient or an asymmetry that the structure's symmetry forbids. Where it makes a site's atoms differ, the largest is given. An NQR line leaves out the hyperfine field of that order, which would split it.", "The remaining notes are on the crystal's structure and ground state.", "In our tests on oxides, the gap in r²SCAN with a U missed measured ones by 0.5 eV on average, and was about as often too wide as too narrow.", "r²SCAN+U can choose the wrong magnetic order, or give one to a crystal that really has none."], "caution": "The crystal's structure or ground state is in some doubt; see the notes after the results.", "structure": {"cell": {"a": 8.568, "c": 20.079}, "sites": [["Co", "3a", 0, 0, 0.0007], ["Fe", "3a", 0, 0, 0.1462], ["Fe", "3a", 0, 0, 0.2937], ["Fe", "3a", 0, 0, 0.5011], ["Fe", "3a", 0, 0, 0.6481], ["Fe", "3a", 0, 0, 0.7946], ["P", "9b", 0, 0.2977, 0.8983], ["P", "9b", 0.0348, 0.6667, 0.064], ["O", "9b", 0.0101, 0.1774, 0.5764], ["O", "9b", 0.0097, 0.8329, 0.075], ["O", "9b", 0.0118, 0.2057, 0.9611], ["O", "9b", 0.0107, 0.8063, 0.4595], ["O", "9b", 0.1393, 0.6773, 0.0019], ["O", "9b", 0.1425, 0.4613, 0.5032], ["O", "9b", 0.1667, 0.4883, 0.886], ["O", "9b", 0.1664, 0.6765, 0.3864]], "relaxed_in": "r²SCAN+U (U = 2.3 eV on Co and 2.5 eV on Fe)", "starting_structure": "a calculated one from the Alexandria database"}, "values": {"sites": {"Co": {"Vzz_1e21_V_per_m2": -19.3, "asymmetry": 0.0, "Vzz_axis": "along c", "isotope": "59Co", "quadrupole_coupling_size_MHz": 196, "highest_NQR_line_MHz": 42.1}, "Fe1": {"Vzz_1e21_V_per_m2": -2.21, "asymmetry": 0.0}, "Fe2": {"Vzz_1e21_V_per_m2": 2.56, "asymmetry": 0.0}, "Fe3": {"Vzz_1e21_V_per_m2": 2.58, "asymmetry": 0.0}, "Fe4": {"Vzz_1e21_V_per_m2": -2.16, "asymmetry": 0.0}, "Fe5": {"Vzz_1e21_V_per_m2": 2.43, "asymmetry": 0.0}, "P1": {"Vzz_1e21_V_per_m2": 1.96, "asymmetry": 0.4}, "P2": {"Vzz_1e21_V_per_m2": 1.94, "asymmetry": 0.42}, "O1": {"Vzz_1e21_V_per_m2": 9.98, "asymmetry": 0.73, "isotope": "17O", "quadrupole_coupling_size_MHz": 6.17, "highest_NQR_line_MHz": 1.71}, "O2": {"Vzz_1e21_V_per_m2": 9.73, "asymmetry": 0.78, "isotope": "17O", "quadrupole_coupling_size_MHz": 6.02, "highest_NQR_line_MHz": 1.65}, "O3": {"Vzz_1e21_V_per_m2": 10.5, "asymmetry": 0.11, "isotope": "17O", "quadrupole_coupling_size_MHz": 6.49, "highest_NQR_line_MHz": 1.94}, "O4": {"Vzz_1e21_V_per_m2": 10.3, "asymmetry": 0.1, "isotope": "17O", "quadrupole_coupling_size_MHz": 6.39, "highest_NQR_line_MHz": 1.91}, "O5": {"Vzz_1e21_V_per_m2": 10.3, "asymmetry": 0.11, "isotope": "17O", "quadrupole_coupling_size_MHz": 6.35, "highest_NQR_line_MHz": 1.9}, "O6": {"Vzz_1e21_V_per_m2": 10.2, "asymmetry": 0.11, "isotope": "17O", "quadrupole_coupling_size_MHz": 6.34, "highest_NQR_line_MHz": 1.9}, "O7": {"Vzz_1e21_V_per_m2": 10.1, "asymmetry": 0.71, "isotope": "17O", "quadrupole_coupling_size_MHz": 6.26, "highest_NQR_line_MHz": 1.74}, "O8": {"Vzz_1e21_V_per_m2": 9.97, "asymmetry": 0.72, "isotope": "17O", "quadrupole_coupling_size_MHz": 6.17, "highest_NQR_line_MHz": 1.71}}}, "ground_state": {"method": "r²SCAN+U", "program": "dft", "energy_above_hull_meV_per_atom": 48, "magnetic_order": "ferrimagnetic", "kind_of_order_is_decided_in_this_method": false}, "notes_on_the_results": {"notes": ["By Löwdin's projections, Co's d orbitals hold 6.82 electrons, and dxy + dx²−y² − (dxz + dyz)/2 − dz² is −0.70, with z along the axis of Vzz. These counts move charge from anions to cations, so they compare only between sites with like neighbours, and to about 0.03 electron. A positive imbalance makes Vzz more positive, but uneven p orbitals, which aren't counted, often outweigh it.", "The remaining notes are on the crystal's structure and ground state.", "The electrons with a U may settle in several states, and this is the lowest that a search found in this cell."]}, "run_times": {"this_property": ["r²SCAN+U single point with electric field gradients (36 atoms, 98 k-points, spin-polarised): 84 s on 16 vCPUs (AMD EPYC).", "r²SCAN+U single point (36 atoms, 98 k-points, spin-polarised): 81 s on 16 vCPUs (AMD EPYC).", "Together these used 44 vCPU-minutes."]}}